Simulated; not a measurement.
{"formula": "Ti2AlC", "space_group": "P6_3/mmc", "property": "Raman spectrum", "method": {"name": "harmonic modes at Γ, from force constants by perturbation theory in r²SCAN", "program": "The DFT code, with our own scripts for the modes and their symmetries", "known_error": "In our tests on 8 metals, half of 23 measured Raman lines were met within 2.1%, but three were 13 to 15% off."}, "notes": ["The lines' areas aren't calculated.", "The k-points can move a metal's low modes far: in our tests a denser mesh raised one by half in one metal, and made a large imaginary one real in another."], "caution": "Some of these results are doubtful; see the notes after them.", "values": {"lines_allowed_by_symmetry": 4, "strongest_line_cm-1": null, "strongest_line_percent_of_area": null, "strongest_line_efficiency_1e-9_per_cm_per_sr": null, "total_efficiency_1e-9_per_cm_per_sr": null, "lines": [{"frequency_cm-1": 152, "symmetry": "E2g", "kinetic_energy_and_motion": "Al 94%"}, {"frequency_cm-1": 271, "symmetry": "E2g", "kinetic_energy_and_motion": "Ti 94%"}, {"frequency_cm-1": 271, "symmetry": "E1g", "kinetic_energy_and_motion": "Ti 100%"}, {"frequency_cm-1": 369, "symmetry": "A1g", "kinetic_energy_and_motion": "Ti 100%"}], "optical_modes_by_where_symmetry_allows_them": {"Raman": "A1g + E1g + 2E2g", "infrared": "2A2u + 2E1u", "neither Raman nor infrared": "2B1g + 2B2u + 2E2u"}}, "structure": {"cell": {"a": 3.055, "c": 13.717}, "sites": [["Ti", "4f", "1/3", "2/3", 0.5834], ["Al", "2c", "1/3", "2/3", 0.25], ["C", "2a", 0, 0, 0]], "relaxed_in": "r²SCAN", "starting_structure": "a calculated one from the Materials Project"}, "ground_state": {"method": "r²SCAN", "program": "dft", "energy_above_hull_meV_per_atom": 0, "magnetic_order": "none"}, "notes_on_the_results": {"notes": ["In r²SCAN the crystal has no gap, so any laser would be in resonance.", "A separate calculation of its harmonic spectrum, by frozen waves, found no imaginary mode at its own wavevectors."]}, "run_times": {"this_property": ["r²SCAN DFPT Γ-point phonons with their ground state (8 atoms, 1,024 k-points): 3.5 min on 16 vCPUs (AMD EPYC)."]}}